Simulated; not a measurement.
{"formula": "Rh2Si", "space_group": "Pnma", "property": "relaxed structure and ground state", "method": {"name": "rev-vdW-DF2", "program": "VASP 6.6.1", "in_general": "The crystal is relaxed with density functional theory in VASP, a plane-wave PAW code, using rev-vdW-DF2, a nonlocal van der Waals functional, with spin. DFT starts from a learned potential's guess (PET-MAD or PET-OMat) where that lies near the starting structure, and from the starting structure too where the guess goes far. A few collinear magnetic orders are tried wherever a moment survives, and the relaxation keeps the starting symmetry unless such an order lowers it. All this is at 0 K, for perfectly ordered crystals, without zero-point energy, spin–orbit coupling or a Hubbard U. VASP gives the energies, forces and stresses, and our own optimiser moves the atoms and the cell, with the stress corrected for the finite cutoff."}, "values": {"volume_Å3_per_atom": 13.26, "density_g_per_cm3": 9.77, "formation_energy_eV_per_atom": -0.699, "band_gap_eV": 0.0, "magnetic_order": "none"}, "structure": {"cell": {"a": 5.435, "b": 3.947, "c": 7.416}, "sites": [["Rh", "4c", 0.0261, 0.25, 0.1981], ["Rh", "4c", 0.1595, 0.25, 0.5704], ["Si", "4c", 0.2196, 0.25, 0.895]], "relaxed_in": "rev-vdW-DF2", "starting_structure": "a calculated one from the Materials Project", "before_relaxation": {"space_group": "Pnma", "cell": {"a": 5.457, "b": 3.926, "c": 7.376}, "sites": [["Rh", "4c", 0.027, 0.25, 0.1964], ["Rh", "4c", 0.159, 0.25, 0.5699], ["Si", "4c", 0.2232, 0.25, 0.8937]]}}, "notes_on_the_results": {"notes": ["Relaxed Rh₂Si: space group Pnma, 12 atoms in the primitive cell, 13.26 Å³ per atom, 9.77 g/cm³", "Neighbours: Rh1 has 5 Si (3 at 2.48 and 2 at 2.82 Å) and 8 Rh at 2.78 to 2.85 Å. Rh2 has 5 Si (4 at 2.40 to 2.45 and 1 at 3.06 Å) and 8 Rh at 2.78 to 2.85 Å. Si has 10 Rh (7 at 2.40 to 2.48 and 3 at 2.82 to 3.06 Å). The shortest Si–Si distance is 3.47 Å.", "Formation energy: −0.699 eV per atom, from fcc Rh (space group Fm-3m) and Si (space group Fd-3m).", "Magnetism: no moments. No lower state came from starting with parallel or opposed spins.", "Band gap (rev-vdW-DF2): none, so it is a metal. The density of states at the Fermi level, averaged over about 0.1 eV, is 0.80 per eV per atom."]}, "run_times": {"this_calculation": ["VASP, rev-vdW-DF2 single point, 9 runs (12 atoms): from 73 s (144 k-points, light settings) to 3.4 min (144 k-points, spin-polarised, light settings) on 16 vCPUs, summing to 21 min.", "The learned potential PET-OMat, finite-difference Hessian to precondition DFT's relaxation (12 atoms): 7 s on 4 vCPUs (Intel Xeon).", "VASP, rev-vdW-DF2 relaxation (12 atoms, 120 k-points, 5 steps): 6.3 min on 16 vCPUs (AMD EPYC).", "VASP, rev-vdW-DF2 single point with band energies (12 atoms, 280 k-points, bands at 150 k-points): 4.1 min on 16 vCPUs (Intel Xeon).", "Together these used 8.5 vCPU-hours."]}}